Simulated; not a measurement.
{"formula": "PaCu4Si3", "space_group": "P4/mmm", "property": "Bader charges", "method": {"name": "r²SCAN, with Bader's analysis of the density", "program": "our DFT code", "known_error": "In our tests on over 100 crystals, our DFT code's and VASP's mean charges of an element differed by 0.01 e in the median, and by about 0.3 e at most, in perchlorates, where our DFT code's match a calculation with all the electrons."}, "notes": ["Sites are numbered by element in the order of the structure's list, and are given only where an element's atoms differ by 0.05 e or more.", "A Bader charge is not an oxidation state: in a salt it's usually smaller, and in an alloy it also counts how the atoms share the space.", "Our own script averages the atoms' charges, and gives any maximum of the density on a bond between two like atoms of a non-metal or metalloid to those atoms.", "Electrons between the atoms, as in an electride, count as an atom's unless the density has a maximum there.", "The values leave out spin–orbit coupling.", "The remaining notes are on the crystal's structure and ground state.", "Few compounds of Pa have been made, so a missing competing phase is likelier than usual.", "DFT can miss strong correlation in the 5f bands of protactinium, so the real states at the Fermi level may be quite different."], "structure": {"cell": {"a": 3.981, "c": 7.49}, "sites": [["Pa", "1a", 0, 0, 0], ["Cu", "4i", 0, 0.5, 0.3261], ["Si", "1b", 0, 0, 0.5], ["Si", "2h", 0.5, 0.5, 0.1532]], "relaxed_in": "r²SCAN", "starting_structure": "a calculated one from the Alexandria database"}, "values": {"mean_charges_e": {"Pa": 1.67, "Cu": -0.18, "Si": -0.31}, "charges_of_unlike_sites_e": {"Si1": 0.01, "Si2": -0.47}, "mean_basin_volumes_Å3": {"Pa": 20.2, "Cu": 13.2, "Si": 15.2}}, "ground_state": {"method": "r²SCAN", "program": "our DFT code", "energy_above_hull_meV_per_atom": 0, "magnetic_order": "none"}, "run_times": {"this_property": ["Our DFT code, r²SCAN single point with Bader charges (8 atoms, 810 k-points): 46 s on 4 vCPUs (Intel Xeon)."]}}